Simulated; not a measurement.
{"formula": "Ra2ZnF6", "space_group": "I4/mmm", "property": "refractive index and optical absorption", "method": {"name": "r²SCAN by independent particles, moved to HSE06's gap, without excitons, local fields, phonons or spin–orbit coupling", "program": "dft", "known_error": "In our tests on 54 crystals with direct gaps over 1.2 eV, it missed the refractive index measured below the gap by 3% on average, while Abbe numbers were about a quarter too high, and absorption near the edge was often only half the measured."}, "notes": ["The onsets rest on HSE06's gap, which is too narrow in such halides, and leave out excitons, which lower a real edge and so take back part of that error. In our tests on five, that gap lay from 1.5 eV under the measured edge of absorption to 0.3 above it.", "The remaining notes are on the crystal's structure and ground state.", "Nearly all the compounds of Ra from which the hull is built are copies of like elements' compounds, so a missing competing phase is likelier than usual.", "The gap of a halide in r²SCAN is typically 25 to 35% too narrow, by our tests."], "caution": "Some of these results are doubtful; see the notes after them.", "structure": {"cell": {"a": 4.198, "c": 16.321}, "sites": [["Ra", "4e", 0, 0, 0.3521], ["Zn", "2a", 0, 0, 0], ["F", "4c", 0, 0.5, 0], ["F", "4d", 0, 0.5, 0.25], ["F", "4e", 0, 0, 0.1181]], "relaxed_in": "r²SCAN", "starting_structure": "a guess, made by putting other elements into another crystal's structure, with its cell estimated from like compounds, by learned potentials and a fit to DFT's volumes"}, "values": {"refractive_index_at_long_wavelengths": 1.59, "electronic_permittivity": 2.52, "refractive_index_at_589_nm": 1.6, "birefringence_at_long_wavelengths": 0.001, "birefringence_at_589_nm": 0.001, "abbe_number": 90, "onset_of_direct_absorption_at_1_per_μm_eV": 7.68, "onset_above_band_gap_eV": 0.61, "onset_of_direct_absorption_at_10_per_μm_eV": 8.32, "direct_absorption_at_589_nm_per_μm": 0, "efficiency_of_an_ideal_solar_cell_0.5_μm_thick_by_direct_absorption_percent": 0.0}, "ground_state": {"method": "r²SCAN", "program": "dft", "energy_above_hull_meV_per_atom": 0, "magnetic_order": "none"}, "notes_on_the_results": {"notes": ["Every transition is moved up by 1.31 eV, which makes the least direct gap 7.65 eV, as in HSE06. The band gap in HSE06 is 7.07 eV, and without phonons nothing is absorbed between the two.", "The transition across r²SCAN's least direct gap, at Γ, is allowed: its Kane energy 2|p|²/m is 2.68 eV, as a mean over polarisations (4.0 across c and 0.00 along c). That is summed over the 2 transitions within about 0.03 eV of the lowest.", "Some polarisation reaches 1 per μm at 7.66 eV, and at 8.00 eV all of them do, a spread of 0.34 eV. By axis, it is first reached at 7.66 eV across c and 8.00 eV along c.", "Up to 15 eV, the mean ε₂, smoothed by 0.1 eV, has peaks of 3.0 at 11.9 eV and 3.2 at 14.1 eV.", "Spin–orbit coupling, which is left out, narrows the least direct gap by 0.15 eV, and may move the onsets by as much."]}, "run_times": {"this_property": ["HSE06 single point with band energies (9 atoms, 75 k-points, bands at 3 k-points): 16 s on 16 vCPUs (Intel Xeon).", "r²SCAN single point with independent-particle optics, 2 runs (9 atoms, 147 k-points): 24 s (1 k-point for the optics, 31 empty bands) and 2.5 min (43 empty bands, k·p interpolation between the k-points) on 4 vCPUs (Intel Xeon).", "Together these used 16 vCPU-minutes."]}}